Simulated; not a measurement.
{"formula": "Y3Fe", "space_group": "Cmcm", "property": "magnetic moments under pressure", "method": {"name": "r²SCAN, from cells of slightly less and more volume with the shape and atoms relaxed, at 0 K", "program": "dft", "known_error": "In our tests of r²SCAN on three strongly magnetic metals, the net moment's fall with pressure was within 12% of the measured one in two of them, but three times too small in YFe₂, and in 29 crystals whose d ln m/d ln V was 1 or more, another meta-GGA found no magnetic order in half, and typically differed by a factor of two in the rest."}, "notes": ["The remaining notes are on the crystal's structure and ground state.", "r²SCAN puts the magnetic metals Cr, Fe and Co too low in energy beside many of their compounds, so one that has been made can seem unstable, most of all where that element is among its competing phases.", "r²SCAN can give a metal moments that are too large, or that the real one lacks, and can choose the wrong order."], "structure": {"cell": {"a": 3.831, "b": 12.4, "c": 9.181}, "sites": [["Y", "4c", 0, 0.0696, 0.25], ["Y", "8f", 0, 0.3567, 0.0621], ["Fe", "4c", 0, 0.7415, 0.25]], "relaxed_in": "r²SCAN", "starting_structure": "a calculated one from the Alexandria database"}, "values": {"log_moment_slope_with_log_volume": 0.77, "hydrostatic_bulk_modulus_GPa": 45.5}, "ground_state": {"method": "r²SCAN", "program": "dft", "energy_above_hull_meV_per_atom": 103, "magnetic_order": "antiferromagnetic"}, "notes_on_the_results": {"notes": ["With 2% less and more volume (steps of 0.02 in ln V), and the shape and atoms relaxed, in the same magnetic order, the pressure changes by +0.94 and −0.88 GPa, which is a bulk modulus of 45.5 GPa. Each 1% of volume changes a by 0.27%, b by 0.41% and c by 0.31%.", "The integral of the spin density's size, which is 1.23 μB per atom, changes by −1.62% when squeezed and by +1.46% when stretched, so d ln m/d ln V is 0.77."]}, "run_times": {"this_property": ["r²SCAN relaxation in a fixed cell, 8 runs (8 atoms, 432 k-points, spin-polarised): from 47 s (1 step) to 2.1 min (3 steps) on 16 vCPUs, summing to 11 min."]}}